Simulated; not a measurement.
{"formula": "LaNi2Si", "space_group": "R-3m", "property": "surface energy and work function", "of": {"face": "(1 0 -1 1)", "terminations": ["Ni, with La at 0.66 Å beneath it as cut", "Si, with Ni at 1.02 Å beneath it as cut"]}, "method": {"name": "r²SCAN on a slab", "program": "dft", "known_error": "In our r²SCAN tests, work functions were 0.2 eV too low on average and up to 0.7 (37 faces of 16 crystals), and five elements' mean surface energies within 21% of measurement; compounds' are untested."}, "notes": ["The slab has no spin, so any moment that Ni would take up at the face is left out.", "The surface stress is rough: in our test on one face of a metal, it went from 0.8 to 1.9 N/m with the mesh and the thickness.", "The slab's two sides differ, so its energy and stress are their means, and any pair of numbers is in the order of the terminations.", "The slab is bare and stoichiometric. A learned potential (PET-OMat) chose its cut and starting positions, from which r²SCAN relaxed it, with its middle held. A reconstruction may have been missed, and no other thickness was tried."], "structure": {"cell": {"a": 3.985, "c": 15.147}, "sites": [["La", "3a", 0, 0, 0], ["Ni", "6c", 0, 0, 0.1977], ["Si", "3b", 0, 0, 0.5]], "relaxed_in": "r²SCAN", "starting_structure": "a measured one from the Crystallography Open Database", "slab": {"atoms": 20, "thickness_A": 16.8, "surface_cell": {"a": 3.98, "b": 5.55, "gamma": 111.0}}}, "values": {"mean_surface_energy_J_per_m2": 1.67, "work_function_eV": [3.54, 4.37], "mean_tensile_surface_stress_averaged_over_directions_N_per_m": 0.7, "outer_atoms_move_out_from_slab_middle_A": [{"Ni": -0.18}, {"Si": -0.31}]}, "ground_state": {"method": "r²SCAN", "program": "dft", "energy_above_hull_meV_per_atom": 0, "magnetic_order": "none"}, "notes_on_the_results": {"notes": ["The cut breaks 14.5 La–Si (3.42 Å), 14.5 Ni–Si (2.35 Å), 9.7 La–La (3.98 Å), 9.7 La–Ni (3.08 Å) and 4.8 Ni–Ni (2.49 Å) bonds per nm², for the two new faces together.", "Another cut of this face gives 1.65 J/m²."]}, "run_times": {"this_property": ["The learned potential PET-OMat, first guess at the structure, which DFT may not use (4 atoms): 8 s on 4 vCPUs (AMD EPYC).", "The learned potential PET-OMat, screening and relaxations of candidate slabs, 3 runs (at most 112 atoms): from 23 s (1 face) to 81 s (14 faces) on 16 vCPUs (Intel Xeon), summing to 2.1 min.", "r²SCAN relaxation in a fixed cell, 5 runs (cell with vacuum): from 17 s (12 atoms, 100 k-points, 5 steps) to 99 s (40 atoms, 40 k-points, 7 steps) on 16 vCPUs (AMD EPYC), summing to 4.3 min.", "r²SCAN single point, 4 runs: from 27 s (4 atoms, 2,548 k-points) to 58 s (4 atoms, 3,920 k-points) on 4 vCPUs (AMD EPYC), summing to 2.7 min.", "r²SCAN single point, 6 runs: from 34 s (8 atoms, 1,456 k-points) to 79 s (40 atoms, 84 k-points, cell with vacuum) on 16 vCPUs (AMD EPYC), summing to 4.8 min.", "Together these used 3.2 vCPU-hours.", "These runs were for 5 cuts of its faces together."]}}